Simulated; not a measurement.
{"formula": "Mn2P2O7", "space_group": "C2/m", "property": "band gap and magnetic moments under pressure", "method": {"name": "r²SCAN+U (U = 1.7 eV on Mn), from cells of slightly less and more volume with the shape and atoms relaxed, at 0 K", "program": "dft", "known_error": "In our tests of r²SCAN on nine mostly stiff crystals without moments, the gap's dE/d ln V was on average 1.0 eV from the measured one and its dE/dP 7 meV per GPa, though a soft crystal's error per GPa can be many times that, and those tests say nothing of a magnet's slopes."}, "notes": ["The remaining notes are on the crystal's structure and ground state.", "In our tests on oxides of divalent Mn or Ni, the gap in r²SCAN with a U was mostly too narrow, by up to 1.8 eV.", "r²SCAN+U can choose the wrong magnetic order, or give one to a crystal that really has none."], "caution": "Some of these results are doubtful; see the notes after them.", "structure": {"cell": {"a": 6.646, "b": 8.598, "c": 4.55, "beta": 102.63}, "sites": [["Mn", "4g", 0, 0.3086, 0], ["P", "4i", 0.2167, 0, 0.4089], ["O", "2c", 0, 0, 0.5], ["O", "4i", 0.3733, 0, 0.7078], ["O", "8j", 0.226, 0.1472, 0.2257]], "relaxed_in": "r²SCAN+U (U = 1.7 eV on Mn)", "starting_structure": "a calculated one from the Materials Project"}, "values": {"gap_slope_with_pressure_meV_per_GPa": -0.9, "gap_slope_with_log_volume_eV": 0.12, "least_direct_gap_slope_with_log_volume_eV": 0.13, "log_moment_slope_with_log_volume": 0.04, "hydrostatic_bulk_modulus_GPa": 124}, "ground_state": {"method": "r²SCAN+U", "program": "dft", "energy_above_hull_meV_per_atom": 0, "band_gap_eV": 4.29, "magnetic_order": "antiferromagnetic"}, "notes_on_the_results": {"notes": ["With 2% less and more volume (steps of 0.02 in ln V), and the shape and atoms relaxed, in the same magnetic order, the pressure changes by +2.60 and −2.36 GPa, which is a bulk modulus of 124 GPa. Each 1% of volume changes a by 0.32%, b by 0.39% and c by 0.34%, and the angles too.", "The r²SCAN+U gap changes by −6 meV when squeezed and by −1 meV when stretched, so dE/d ln V is 0.12 eV and dE/dP is −0.9 meV per GPa. The two sides differ, so that slope is rough.", "The least direct gap changes by −5 meV when squeezed and by 0 meV when stretched, so its dE/d ln V is 0.13 eV and its dE/dP is −1.1 meV per GPa. The two sides differ, so that slope is rough.", "The integral of the spin density's size, which is 0.90 μB per atom, changes by −0.07% when squeezed and by +0.07% when stretched, so d ln m/d ln V is 0.04.", "A slope of under 1 eV in the volume is within the method's error, so even its sign is unsure."]}, "run_times": {"this_property": ["r²SCAN+U relaxation in a fixed cell, 7 runs (22 atoms, 144 k-points, spin-polarised): from 22 s (5 steps) to 36 s (6 steps) on 16 vCPUs (AMD EPYC), summing to 3.1 min.", "r²SCAN+U single point with band energies, 3 runs (22 atoms, 144 k-points, bands at 63 k-points, spin-polarised): 19 to 24 s each on 16 vCPUs (AMD EPYC), summing to 65 s.", "Together these used 68 vCPU-minutes."]}}